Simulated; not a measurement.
{"formula": "Co2(PO4)F", "space_group": "C2/c", "property": "band gap and magnetic moments under pressure", "method": {"name": "r²SCAN+U (U = 2.3 eV on Co), from cells of slightly less and more volume with the shape and atoms relaxed, at 0 K", "program": "dft", "known_error": "In our tests of r²SCAN on nine mostly stiff crystals without moments, the gap's dE/d ln V was on average 1.0 eV from the measured one and its dE/dP 7 meV per GPa, though a soft crystal's error per GPa can be many times that, and those tests say nothing of a magnet's slopes."}, "notes": ["The remaining notes are on the crystal's structure and ground state.", "In our tests on oxides, the gap in r²SCAN with a U missed measured ones by 0.5 eV on average, and was about as often too wide as too narrow.", "r²SCAN+U can choose the wrong magnetic order, or give one to a crystal that really has none."], "caution": "Some of these results are doubtful; see the notes after them.", "structure": {"cell": {"a": 13.042, "b": 6.408, "c": 9.776, "beta": 119.23}, "sites": [["Co", "8f", 0.0577, 0.2204, 0.0039], ["Co", "8f", 0.1547, 0.3987, 0.356], ["P", "8f", 0.1759, 0.0979, 0.8085], ["O", "8f", 0.0802, 0.0406, 0.6414], ["O", "8f", 0.1321, 0.2857, 0.8649], ["O", "8f", 0.1952, 0.0847, 0.421], ["O", "8f", 0.2109, 0.3449, 0.1941], ["F", "8f", 0.0094, 0.3937, 0.3874]], "relaxed_in": "r²SCAN+U (U = 2.3 eV on Co)", "starting_structure": "a calculated one from the Materials Project"}, "values": {"gap_slope_with_pressure_meV_per_GPa": -6.1, "gap_slope_with_log_volume_eV": 0.8, "least_direct_gap_slope_with_log_volume_eV": 0.72, "log_moment_slope_with_log_volume": 0.03, "hydrostatic_bulk_modulus_GPa": 132}, "ground_state": {"method": "r²SCAN+U", "program": "dft", "energy_above_hull_meV_per_atom": 0, "band_gap_eV": 3.72, "magnetic_order": "antiferromagnetic"}, "notes_on_the_results": {"notes": ["With 2% less and more volume (steps of 0.02 in ln V), and the shape and atoms relaxed, in the same magnetic order, the pressure changes by +2.76 and −2.53 GPa, which is a bulk modulus of 132 GPa. Each 1% of volume changes a by 0.33%, b by 0.38% and c by 0.28%, and the angles too.", "The r²SCAN+U gap changes by −19 meV when squeezed and by +13 meV when stretched, so dE/d ln V is 0.80 eV and dE/dP is −6.1 meV per GPa.", "The least direct gap changes by −17 meV when squeezed and by +12 meV when stretched, so its dE/d ln V is 0.72 eV and its dE/dP is −5.5 meV per GPa.", "The integral of the spin density's size, which is 0.74 μB per atom, changes by −0.07% when squeezed and by +0.07% when stretched, so d ln m/d ln V is 0.03.", "A slope of under 1 eV in the volume is within the method's error, so even its sign is unsure."]}, "run_times": {"this_property": ["r²SCAN+U relaxation in a fixed cell, 7 runs (32 atoms, 120 k-points, spin-polarised): from 2.1 min (2 steps) to 4.5 min (6 steps) on 16 vCPUs (AMD EPYC), summing to 26 min.", "r²SCAN+U single point with band energies, 3 runs (32 atoms, 120 k-points, bands at 79 k-points, spin-polarised): 85 to 90 s each on 16 vCPUs (AMD EPYC), summing to 4.4 min.", "Together these used 8.0 vCPU-hours."]}}